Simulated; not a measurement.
{"formula": "Co3N", "space_group": "P6_322", "property": "thermal expansion", "method": {"name": "the quasi-harmonic approximation to first order (Grüneisen's relation), by finite displacements in r²SCAN", "program": "The DFT code for the forces and stresses, with our own scripts for the phonons and their sums", "known_error": "In our test of r²SCAN on 24 metals, mostly elements, the mean coefficient near 300 K was typically 10% from the measured one, and nine in ten were within 27%, while along an axis r²SCAN and PBEsol differed by up to 7 × 10⁻⁶/K in seven metals, and by 17 in a layered one."}, "notes": ["The phonons are frozen waves at one special wavevector, in a supercell of 32 atoms, with the crystal pulled and pushed by up to 0.8%.", "The modes and the stiffness are kept as at 0 K, so above 300 K a real crystal's coefficient usually rises further than these do.", "The full quasi-harmonic approximation, which lets the crystal soften as it swells, is no surer than the first order. Here the full approximation takes each frequency as a straight line in the strain. In our test on seven cubic crystals, a fifth to a third of its rise over the first-order value came from that simplification.", "In our test, a finer set of wavevectors typically moved the Grüneisen parameter of a group of modes by under 0.1, but by up to 0.4, and its mean frequency by up to 6%.", "The listed modes are at the volume of 0 K, and their Grüneisen parameters are for pressure from all sides. A single mode's is less sure than a group's, above all at a low frequency.", "In a metal the axes are much less sure than their mean.", "Left out are defects, melting and other changes of phase, and any anharmonicity beyond the modes' shift with strain.", "The spins are held in their order of 0 K at every temperature, so the change of volume as that order is lost, as in Invar, is left out too, as is their heat capacity.", "In our test the first-order coefficient in plain r²SCAN was 15% too low for Ti, and 11% for Cu.", "Heat's excitation of an ion's low-lying d or f levels isn't calculated, so where such levels are unequally filled the axes can be far off.", "In our test of r²SCAN on magnetic metals, the mean coefficient was 1% too high for Fe, 18% too high for Co, 19% too low for Ni (against values from memory), and 2.4 times the measured one for Cr, which is near its Néel point.", "A mean coefficient is over the directions, and at one temperature unless a range is named. The bulk moduli are Reuss's bound. Those at 0 and 300 K are the static lattice's at those temperatures' volumes, so they have only the softening that comes from swelling. The modes are grouped by frequency, and their Grüneisen parameters are weighted by heat capacity. Those, the thermal pressures and any compliances are at the volume of 0 K with zero-point motion, and the mean coefficient is the thermal pressure over three times the modulus there.", "Wavevectors q are in the reciprocal axes of the conventional cell.", "The remaining notes are on the crystal's structure and ground state.", "r²SCAN can give a metal moments that are too large, or that the real one lacks, and can choose the wrong order.", "r²SCAN puts the magnetic metals Cr, Fe and Co too low in energy beside many of their compounds, so this crystal's energy above the hull may be too high."], "caution": "The crystal's structure or ground state is in some doubt; see the notes after the results.", "structure": {"cell": {"a": 4.538, "c": 4.339}, "sites": [["Co", "6g", 0.3263, 0, 0], ["N", "2c", "1/3", "2/3", 0.25]], "relaxed_in": "r²SCAN", "starting_structure": "a calculated one from the Materials Cloud three-dimensional crystals database, as copied in the data set Massive Atomic Diversity"}, "values": {"mean_linear_expansion_at_300_K_1e-6_per_K": 9.6, "expansion_by_axis_at_300_K_1e-6_per_K": {"a": 9.2, "b": 9.2, "c": 10.4}, "thermal_pressure_by_axis_at_300_K_MPa_per_K": {"a": 5.4, "b": 5.4, "c": 5.8}, "compliances_at_0_K_per_TPa": {"S11 + S12": 3.32, "S13": -1.51, "S33": 4.58}, "mean_linear_expansion_by_temperature_1e-6_per_K": {"100 K": 5.0, "200 K": 8.3, "300 K": 9.6, "400 K": 10.2, "500 K": 10.4, "700 K": 10.6, "1000 K": 10.6, "1300 K": 10.5}, "mean_linear_expansion_from_300_to_1000_K_1e-6_per_K": 10.5, "fully_quasi_harmonic_expansion_at_300_K_1e-6_per_K": 10.1, "electrons_part_of_expansion_1e-6_per_K": -0.2, "mean_gruneisen_parameter_at_300_K": 1.51, "mean_frequency_by_third_of_the_modes_cm-1": {"lowest": 145, "middle": 204, "highest": 492}, "gruneisen_parameter_by_third_of_the_modes": {"lowest": 1.3, "middle": 1.9, "highest": 1.4}, "part_of_mean_expansion_by_third_of_the_modes_1e-6_per_K": {"lowest": 3.2, "middle": 4.4, "highest": 2.3}, "thermal_pressure_at_300_K_MPa_per_K": 5.5, "zero_point_swelling_percent_of_volume": 0.66, "volume_at_300_K_Å3_per_atom": 9.79, "density_at_300_K_g_per_cm3": 8.09, "static_bulk_modulus_GPa": 200, "bulk_modulus_at_0_K_GPa": 193, "bulk_modulus_at_300_K_GPa": 187, "heat_capacity_at_constant_pressure_at_300_K_J_per_K_mol_atoms": 21.7, "specific_heat_at_300_K_J_per_g_K": 0.455, "electrons_part_of_heat_capacity_J_per_K_mol_atoms": 0.5, "calculated_wavevectors": [{"at": "q = (1/2, 0, 1/4)", "modes_as_cm-1_and_gruneisen_parameter": [[119, 1.3], [119, 0.7], [132, 2.0], [144, 0.9], [151, 1.7], [163, 1.9], [165, 1.0], [169, 1.2], [178, 1.99], [183, 1.68], [192, 2.1], [197, 1.86], [208, 2.34], [213, 1.76], [215, 1.86], [249, 1.74], [283, 1.69], [312, 1.64], [535, 1.47], [538, 1.22], [545, 1.68], [560, 1.1], [570, 1.19], [591, 1.31]]}]}, "measured": ["Measured on Co3N (hexagonal close-packed): density 7.92 g/cm³."], "ground_state": {"method": "r²SCAN", "program": "dft", "energy_above_hull_meV_per_atom": 174, "magnetic_order": "antiferromagnetic"}, "notes_on_the_results": {"notes": ["The wavevectors were chosen by the learned potential PET-OMat, which gives 11.5 × 10⁻⁶/K for the mean coefficient at 300 K, on a structure that the potential relaxed and DFT didn't. In our tests such a set typically missed a denser one's mean coefficient by 1%, and one time in ten by 4%, and an axis by three times as much.", "No mode at these wavevectors has a negative Grüneisen parameter.", "In DFT the crystal has no imaginary mode at the wavevectors that were calculated for these numbers, near the volume that zero-point motion gives it. The electrons are smeared by 0.25 eV, which can hide an instability that comes from states near the Fermi level. The crystal is stable throughout the zone in the learned potential PET-OMat, on a structure that the potential relaxed and DFT didn't.", "A separate calculation of its harmonic spectrum, by frozen waves, found no imaginary mode at its own wavevectors.", "The remaining notes are on the crystal's structure and ground state.", "In its magnetic order, a distortion shifts atoms by up to 0.03 Å, which is averaged out in the structure that is given."]}, "run_times": {"this_property": ["The learned potential PET-OMat, relaxation, and quasi-harmonic phonons in supercells (8-atom unit cell): 75 s on 4 vCPUs (Intel Xeon).", "r²SCAN single point (16 atoms, 600 k-points, spin-polarised): 24 s on 16 vCPUs (AMD EPYC).", "r²SCAN single point, 63 runs (spin-polarised): from 28 s (16 atoms, 600 k-points) to 8.8 min (32 atoms, 112 k-points) on 16 vCPUs, summing to 4.2 h.", "Together these used 68 vCPU-hours."]}}